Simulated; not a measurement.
{"formula": "LiIn3Cl6", "space_group": "Fm-3m", "property": "spin–orbit splittings at the band edges", "method": {"name": "r²SCAN with spin–orbit coupling", "program": "dft", "known_error": "In our tests on 11 semiconductors with no atom heavier than tellurium, r²SCAN's split-off energies were typically 5% under the measured ones (in Carrier and Wei, arXiv:cond-mat/0403409), while its gaps are usually too narrow, and its spin splittings have had only one test against measurement (Sakano et al., arXiv:1205.3005)."}, "notes": ["The bands, and so the gap, were made self-consistent with spin–orbit coupling, with no atom moved.", "The crystal has an inversion, which with time reversal keeps every level twofold, so no band's spins are split.", "The remaining notes are on the crystal's structure and ground state.", "The gap of a halide in r²SCAN+rVV10 is typically 25 to 35% too narrow, by our tests."], "values": {"r²SCAN_gap_without_the_coupling_eV": 2.96, "r²SCAN_gap_with_the_coupling_eV": 2.96, "valence_top_at": "X", "conduction_bottom_at": "Γ", "valence_spin_splitting_meV": 0, "valence_spin_splitting_coefficient_α_eV_Å": 0, "conduction_spin_splitting_meV": 0, "conduction_spin_splitting_coefficient_α_eV_Å": 0}, "structure": {"cell": {"a": 9.984}, "sites": [["Li", "4a", 0, 0, 0], ["In", "4b", 0.5, 0.5, 0.5], ["In", "8c", 0.25, 0.25, 0.25], ["Cl", "24e", 0.2496, 0, 0]], "relaxed_in": "r²SCAN+rVV10", "starting_structure": "a calculated one from the Open Quantum Materials Database"}, "ground_state": {"method": "r²SCAN+rVV10", "program": "dft", "energy_above_hull_meV_per_atom": 19, "magnetic_order": "none"}, "notes_on_the_results": {"notes": ["Without the coupling, neither edge is a threefold level that lies clear of the other bands, so no split-off energy is given."]}, "run_times": {"this_property": ["r²SCAN single point, 2 runs (10 atoms): 7 s (4×4×4 k-mesh) and 8 s (6×6×6 k-mesh) on 4 vCPUs (Intel Xeon).", "r²SCAN single point with band energies, 2 runs (10 atoms, 4×4×4 k-mesh): 6 s (bands at 5 k-points) and 9 s (bands at 20 k-points) on 4 vCPUs (Intel Xeon).", "r²SCAN+SOC single point with band energies (10 atoms, 4×4×4 k-mesh, with a search for the band edges over many further k-points): 9 s on 16 vCPUs (Intel Xeon).", "Together these used 4.4 vCPU-minutes."]}}